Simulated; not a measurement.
{"formula": "TlAlSn2F8", "space_group": "P-1", "property": "relaxed structure and formation energy", "method": {"name": "r²SCAN", "program": "our DFT code", "known_error": "On oxides and halides in our tests, it missed measured formation enthalpies by 0.07 eV per atom and volumes by 1% on average. Its competing phases and elements may have used any of our builds. Put on one zero, their energies agreed within 0.13 meV per atom in nine of ten, but about one magnetic run in fifty ended in another state."}, "notes": ["The values with spin–orbit coupling rest on a further run, with no atom moved. All the others leave it out. In our tests on six compounds, our DFT code and VASP differed by 0.01 eV per atom on average in the coupling's effect on the formation energy.", "The hull is built from a list of measured and predicted phases of these elements, in the same method. Most of those were relaxed by a learned potential and then loosely by DFT, which in a few left the potential's cell as it was.", "Without spin–orbit coupling, which lowers free atoms of Tl, Pb, Bi and Po, the cohesive energy is too high.", "A label such as F1 counts that element's sites, in the structure's order.", "The formation energy is relative to hcp Tl, fcc Al, grey Sn and F₂ molecules.", "Our list of phases has no other structure of this formula, so none was compared.", "Without spin–orbit coupling, the gap in r²SCAN of a halide of Tl or Pb is typically about 10% too narrow.", "With spin–orbit coupling a gap in r²SCAN is usually too narrow, so it needn't be nearer the real one than the gap without."], "caution": "Some of these results are doubtful; see the notes after them.", "structure": {"cell": {"a": 4.925, "b": 6.454, "c": 7.395, "alpha": 67.69, "beta": 63.18, "gamma": 83.08}, "sites": [["Tl", "1a", 0, 0, 0], ["Al", "1b", 0, 0, 0.5], ["Sn", "2i", 0.4896, 0.4348, 0.2602], ["F", "2i", -0.0288, 0.7688, 0.4294], ["F", "2i", 0.3453, 0.1283, 0.2499], ["F", "2i", 0.2234, 0.8427, 0.6396], ["F", "2i", 0.2151, 0.5616, 0.0652]], "relaxed_in": "r²SCAN", "before_relaxation": {"source": "a calculated one from the Alexandria database", "space_group": "P-1", "cell": {"a": 5.139, "b": 5.372, "c": 7.688, "alpha": 83.35, "beta": 88.62, "gamma": 86.41}, "sites": [["Tl", "1a", 0, 0, 0], ["Al", "1b", 0, 0, 0.5], ["Sn", "2i", 0.495, 0.4848, 0.271], ["F", "2i", 0.1546, 0.7996, 0.3461], ["F", "2i", 0.2183, 0.2506, 0.4234], ["F", "2i", 0.2358, 0.8788, 0.6742], ["F", "2i", 0.2975, 0.3727, 0.0598]]}}, "values": {"formation_energy_eV_per_atom": -2.814, "energy_above_hull_meV_per_atom": 20, "cohesive_energy_eV_per_atom": 4.42, "band_gap_eV": 3.57, "gap_is_direct": false, "least_direct_gap_eV": 3.77, "density_g_per_cm3": 5.32, "volume_Å3_per_atom": 16.14, "magnetic_order": "none", "formation_energy_with_spin_orbit_eV_per_atom": -2.792, "band_gap_with_spin_orbit_eV": 3.38, "least_direct_gap_with_spin_orbit_eV": 3.59, "dimensions_of_bonding": 3, "is_polar": false, "nearest_neighbours_Å": {"Al–F": 1.8, "Sn–F": 2.17, "Tl–F": 2.84}, "neighbours": {"Tl": "10 F at 2.84 to 3.37 Å", "Al": "6 F (2 at 1.80, 2 at 1.81 and 2 at 1.83 Å) [AlF₆ octahedron, angles 86 to 94°]", "Sn": "5 F at 2.17 to 2.42 Å", "F1 and F3": "1 Al at 1.80 to 1.81 Å, 1 Sn at 2.25 to 2.42 Å (Al–F–Sn 101 to 158°) and 1 Tl at 2.89 to 2.91 Å", "F2": "1 Al at 1.83 Å, 1 Sn at 2.22 Å (Al–F–Sn 108°) and 2 Tl at 3.10 and 3.37 Å", "F4": "2 Sn at 2.17 and 2.27 Å (107° apart) and 1 Tl at 2.84 Å"}, "shortest_distances_of_other_pairs_Å": {"Al–Sn": 3.29, "Sn–Sn": 3.57, "Tl–Al": 3.7, "Tl–Sn": 3.98}, "lowest_mixture_of_other_formulas": [{"formula": "TlAlF4", "space_group": "C2/c", "share_of_atoms": 0.5, "formation_energy_eV_per_atom": -3.263, "structure_is_from": "the Materials Project"}, {"formula": "SnF2", "space_group": "Pbcn", "share_of_atoms": 0.5, "formation_energy_eV_per_atom": -2.406, "structure_is_from": "our own calculations"}], "energy_above_that_mixture_meV_per_atom": 20}, "notes_on_the_results": {"notes": ["DFT reaches this structure both by itself and after a learned potential has taken the relaxation's first steps. No distortion of lower symmetry was looked for, except any that an order of spins or orbitals brings, so the crystal may be unstable against one.", "The crystal's relaxation moved far from the starting structure.", "Through its 10 F, Tl shares faces with 2 Al and 2 Sn, edges with 2 Tl, and corners with 2 Al and 6 Sn. Through its 6 F, Al shares faces with 2 Tl, edges with 2 Sn, and corners with 2 Tl and 2 Sn. Through its 5 F, Sn shares a face with 1 Tl, edges with 1 Al and 1 Sn, and corners with 3 Tl and 1 Al.", "The SnF₂ in the mixture lies 4 meV per atom below a measured form, which is in space group C2/c (COD 1523455).", "No moments survive from a start with parallel spins.", "The band gap is indirect, from a point near k = (0.04, −0.28, 0.01) to the zone-boundary point k = (0.5, 0.5, 0.5). The least direct gap lies at the zone-boundary point k = (0.5, −0.5, 0). Here k is in the reciprocal axes of the conventional cell."]}, "run_times": {"relaxation_and_ground_state": ["The learned potential PET-MAD, first guess at the structure, which DFT may not use (12 atoms): 12 s on 4 vCPUs (AMD EPYC).", "Our DFT code, r²SCAN single point, 3 runs (12 atoms): from 9 s (36 k-points) to 24 s (60 k-points, spin-polarised) on 4 vCPUs (Intel Xeon), summing to 51 s.", "Our DFT code, r²SCAN relaxation, 4 runs (12 atoms): from 7 s (36 k-points, 5 steps) to 17 s (45 k-points, 9 steps) on 16 vCPUs (Intel Xeon), summing to 48 s.", "Our DFT code, r²SCAN single point with band energies, 2 runs (12 atoms, 45 k-points): 9 s (bands at 198 k-points) and 9 s (bands at 75 k-points) on 16 vCPUs (Intel Xeon).", "Our DFT code, r²SCAN single point with band energies (12 atoms, 45 k-points, bands at 15 k-points): 16 s on 4 vCPUs (Intel Xeon).", "Our DFT code, r²SCAN+SOC single point with band energies, 2 runs (12 atoms, 36 k-points): 9 s (bands at 12 k-points) and 14 s (with a search for the band edges over many further k-points) on 16 vCPUs (Intel Xeon).", "Together these used 29 vCPU-minutes."]}}